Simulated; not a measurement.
{"formula": "HfTiO4", "space_group": "P1", "property": "electric field gradients and quadrupole couplings", "method": {"name": "r²SCAN", "program": "dft", "known_error": "In our tests on 74 crystals, 83 quadrupole couplings of various elements lay typically 10% from the measured ones, and within 25% four times in five, though small ones can be far off."}, "notes": ["The gradients are for atoms at rest. Vzz is the tensor's principal value of largest size. A coupling is the size of eQVzz/h, for the isotope's tabulated quadrupole moment Q (Stone, IAEA, INDC(NDS)-0833, 2021). A site's number counts its element's sites in the structure's order.", "Spin–orbit coupling is left out, which can move the gradients at and beside Hf. In our tests it moved some heavy elements' by next to nothing, and Bi's in Bi₂Se₃ by over half.", "The remaining notes are on the crystal's structure and ground state.", "In a wide-gap oxide of Ti, V, Nb, Ta, Mo or W, the gap in r²SCAN is typically 0 to 15% below the measured edge of absorption, by our tests."], "caution": "Some of these results are doubtful; see the notes after them.", "structure": {"cell": {"a": 4.753, "b": 5.609, "c": 10.083, "alpha": 90.34, "beta": 91.18, "gamma": 90.11}, "sites": [["Hf", "1a", 0, 0, 0], ["Hf", "1a", 0.004, 0.0089, 0.4955], ["Hf", "1a", 0.0099, 0.3785, 0.7545], ["Hf", "1a", 0.5113, 0.5134, 0.4921], ["Ti", "1a", 0.0044, 0.3795, 0.2435], ["Ti", "1a", 0.5012, 0.8626, 0.7501], ["Ti", "1a", 0.5002, 0.8772, 0.2459], ["Ti", "1a", 0.5044, 0.515, 1.0023], ["O", "1a", 0.2124, 0.3056, 0.4047], ["O", "1a", 0.2282, 0.075, 0.1707], ["O", "1a", 0.2414, 0.2994, 0.9241], ["O", "1a", 0.2514, 0.0775, 0.6676], ["O", "1a", 0.2629, 0.5744, 0.1598], ["O", "1a", 0.2825, 0.5877, 0.659], ["O", "1a", 0.2755, 0.7895, 0.9046], ["O", "1a", 0.297, 0.8061, 0.4044], ["O", "1a", 0.7012, 0.8023, 0.0878], ["O", "1a", 0.7207, 0.5807, 0.8464], ["O", "1a", 0.7338, 0.7962, 0.5942], ["O", "1a", 0.7528, 0.5846, 0.327], ["O", "1a", 0.7567, 0.082, 0.3271], ["O", "1a", 0.77, 0.0725, 0.8292], ["O", "1a", 0.7727, 0.3116, 0.0832], ["O", "1a", 0.7896, 0.2965, 0.5833]], "relaxed_in": "r²SCAN", "starting_structure": "a calculated one from the Materials Project"}, "values": {"sites": {"Hf1": {"Vzz_1e21_V_per_m2": 21.1, "asymmetry": 0.33, "isotope": "177Hf", "quadrupole_coupling_size_MHz": 1718, "highest_NQR_line_MHz": 364}, "Hf2": {"Vzz_1e21_V_per_m2": -20.1, "asymmetry": 0.53, "isotope": "177Hf", "quadrupole_coupling_size_MHz": 1639, "highest_NQR_line_MHz": 341}, "Hf3": {"Vzz_1e21_V_per_m2": 19.6, "asymmetry": 0.66, "isotope": "177Hf", "quadrupole_coupling_size_MHz": 1594, "highest_NQR_line_MHz": 326}, "Hf4": {"Vzz_1e21_V_per_m2": -15.8, "asymmetry": 0.65, "isotope": "177Hf", "quadrupole_coupling_size_MHz": 1286, "highest_NQR_line_MHz": 263}, "Ti1": {"Vzz_1e21_V_per_m2": 3.78, "asymmetry": 0.19, "Vzz_axis": "at 46° to its shortest bond (to O)", "isotope": "49Ti", "quadrupole_coupling_size_MHz": 22.6, "highest_NQR_line_MHz": 4.82}, "Ti2": {"Vzz_1e21_V_per_m2": 2.12, "asymmetry": 0.87, "Vzz_axis": "at 45° to its shortest bond (to O)", "isotope": "49Ti", "quadrupole_coupling_size_MHz": 12.7, "highest_NQR_line_MHz": 2.49}, "Ti3": {"Vzz_1e21_V_per_m2": 4.12, "asymmetry": 0.65, "Vzz_axis": "at 53° to its shortest bond (to O)", "isotope": "49Ti", "quadrupole_coupling_size_MHz": 24.6, "highest_NQR_line_MHz": 5.04}, "Ti4": {"Vzz_1e21_V_per_m2": -2.37, "asymmetry": 0.97, "Vzz_axis": "at 58° to its shortest bond (to O)", "isotope": "49Ti", "quadrupole_coupling_size_MHz": 14.2, "highest_NQR_line_MHz": 2.73}, "O1": {"Vzz_1e21_V_per_m2": -3.18, "asymmetry": 0.56, "isotope": "17O", "quadrupole_coupling_size_MHz": 1.97, "highest_NQR_line_MHz": 0.56}, "O2": {"Vzz_1e21_V_per_m2": 3.06, "asymmetry": 0.69, "isotope": "17O", "quadrupole_coupling_size_MHz": 1.89, "highest_NQR_line_MHz": 0.528}, "O3": {"Vzz_1e21_V_per_m2": 2.62, "asymmetry": 0.95, "isotope": "17O", "quadrupole_coupling_size_MHz": 1.62, "highest_NQR_line_MHz": 0.433}, "O4": {"Vzz_1e21_V_per_m2": -2.39, "asymmetry": 0.55, "isotope": "17O", "quadrupole_coupling_size_MHz": 1.48, "highest_NQR_line_MHz": 0.422}, "O5": {"Vzz_1e21_V_per_m2": 2.05, "asymmetry": 0.99, "isotope": "17O", "quadrupole_coupling_size_MHz": 1.27, "highest_NQR_line_MHz": 0.336}, "O6": {"Vzz_1e21_V_per_m2": -1.79, "asymmetry": 0.97, "isotope": "17O", "quadrupole_coupling_size_MHz": 1.11, "highest_NQR_line_MHz": 0.294}, "O7": {"Vzz_1e21_V_per_m2": -2.3, "asymmetry": 0.32, "isotope": "17O", "quadrupole_coupling_size_MHz": 1.42, "highest_NQR_line_MHz": 0.418}, "O8": {"Vzz_1e21_V_per_m2": -2.42, "asymmetry": 0.76, "isotope": "17O", "quadrupole_coupling_size_MHz": 1.5, "highest_NQR_line_MHz": 0.413}, "O9": {"Vzz_1e21_V_per_m2": -2.73, "asymmetry": 0.22, "isotope": "17O", "quadrupole_coupling_size_MHz": 1.69, "highest_NQR_line_MHz": 0.502}, "O10": {"Vzz_1e21_V_per_m2": -2.11, "asymmetry": 0.39, "isotope": "17O", "quadrupole_coupling_size_MHz": 1.31, "highest_NQR_line_MHz": 0.381}, "O11": {"Vzz_1e21_V_per_m2": 2.35, "asymmetry": 0.68, "isotope": "17O", "quadrupole_coupling_size_MHz": 1.45, "highest_NQR_line_MHz": 0.405}, "O12": {"Vzz_1e21_V_per_m2": 2.54, "asymmetry": 0.56, "isotope": "17O", "quadrupole_coupling_size_MHz": 1.57, "highest_NQR_line_MHz": 0.448}, "O13": {"Vzz_1e21_V_per_m2": -2.28, "asymmetry": 0.92, "isotope": "17O", "quadrupole_coupling_size_MHz": 1.41, "highest_NQR_line_MHz": 0.379}, "O14": {"Vzz_1e21_V_per_m2": 2.6, "asymmetry": 0.92, "isotope": "17O", "quadrupole_coupling_size_MHz": 1.61, "highest_NQR_line_MHz": 0.431}, "O15": {"Vzz_1e21_V_per_m2": -3.06, "asymmetry": 0.57, "isotope": "17O", "quadrupole_coupling_size_MHz": 1.9, "highest_NQR_line_MHz": 0.538}, "O16": {"Vzz_1e21_V_per_m2": -2.43, "asymmetry": 0.15, "isotope": "17O", "quadrupole_coupling_size_MHz": 1.5, "highest_NQR_line_MHz": 0.45}}}, "ground_state": {"method": "r²SCAN", "program": "dft", "energy_above_hull_meV_per_atom": 29, "magnetic_order": "none"}, "notes_on_the_results": {"notes": ["Where the asymmetry is near 1, Vzz's sign and axis say little."]}, "run_times": {"this_property": ["r²SCAN single point with electric field gradients (24 atoms, 144 k-points): 25 s on 16 vCPUs (AMD EPYC)."]}}